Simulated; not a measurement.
{"material": "Mo₈P₅ on InAs(001)", "family": "metallic compounds on III–V and II–VI semiconductors", "design": {"semiconductor": "InAs", "face": "(001)", "contact": "Mo8P5"}, "name": "Mo₈P₅ on InAs(001)", "semiconductor": "InAs", "semiconductor_face": "(001)", "contact": "Mo8P5", "contact_structure": "relaxed from COD 1527600", "contact_space_group": "Pm", "spin": "none, so any magnetic order is left out", "terminating_element": null, "segregated_element": null, "method": "Periodic cells of alternating semiconductor and contact, each with two interfaces and its own orientation of the contact, which takes the strain. The learned potential PET-MAD chose each cell's endings and arrangement. Our DFT code then relaxed all but the semiconductor's middle in r²SCAN (PAW, 480 eV). A barrier joins r²SCAN's Fermi level to the bulk's HSE06 band edges through the electrostatic potential in that middle, with spin–orbit coupling in the valence edge. It and the interface energy are means of the cell's two interfaces. The interface energy is against the bulk semiconductor and the strained contact, whose strain energy is the learned potential's, at the chemical potentials given, which are in the middle of any range that is left free, and against the pure element for any added atoms. That with no reservoir has each cell at the potentials that favour it least, of those that the two crystals allow. A relaxation has settled once its forces are under 0.12 eV/Å and the next step promises under 0.03 eV, or once they are under 0.35 eV/Å and two steps have gained under 0.03 eV.", "check_against_measurements": {"summary": "This method failed its comparison with measurements on such contacts. Against 47 published barriers of cleanly laid contacts on III–V crystals, nearly all pure metals and two on an antimony-covered face, it was 0.30 eV off (root mean square), and 0.19 eV too low on average. The difference between two contacts on one crystal was 0.22 eV off, which is worse than the 0.17 eV of predicting none, though the difference between two semiconductors under one metal did beat that. These compounds, the ordered alloys and interface energies are unchecked. So these values are this method's, and aren't known to be a real contact's.", "properties": {}}, "notes": ["arsenic's chemical potential is against its layers as r²SCAN relaxed them, which lie much further apart than in grey arsenic", "every interface is clean and at 0 K; the search lets the outer 3 to 4 Å of each crystal mix, which for a reactive metal can take up most or all of the contact, as that may be only 11 Å thick", "the search is short and can miss the lowest arrangement, and the barriers have no image lowering or band bending", "the k-mesh is shifted to leave out the zone's centre, so states at a band's very edge aren't sampled; a negative barrier means that the Fermi level lies in the band, and its size is rough", "VASP supplied the band edges' small steps from the k-mesh to the true extrema, and the spin–orbit shift"], "caution": "Some of these results are doubtful; see the notes after them.", "electron_barrier_eV": -0.3, "hole_barrier_eV": 0.55, "hse06_band_gap_eV": 0.25, "interface_energy_J_per_m2": 1.16, "interface_energy_with_no_reservoir_J_per_m2": 1.54, "values_are": "means over the cells", "cells_without_a_result": 0, "barrier_standard_error_eV": 0.07, "barrier_standard_error_is": "from the 0.14 eV by which such a contact's cells usually scatter", "chemical_potentials_against_the_elements_eV": {"In": -0.39, "As": -0.39, "Mo": -0.42, "P": -0.67}, "cells": [{"contact_face": "(10-1)", "contact_strains_percent": [1.7, 0.5], "area_angstrom2": 93.3, "formula": "As42In40Mo50P36", "electron_barrier_eV": -0.35, "hole_barrier_eV": 0.6, "interface_energy_J_per_m2": 1.08, "rough_electron_barriers_at_the_semiconductors_upper_and_lower_faces_from_the_field_in_its_middle_eV": [-0.28, -0.42], "k_mesh": [4, 4, 1], "largest_force_eV_per_angstrom": 0.116, "relaxation_settled": true, "thickest_mixed_layer_angstrom": 0.0, "contact_atoms": 86, "contact_atoms_over_3.6_angstrom_from_the_semiconductors": 52, "structure_from_the_learned_potential": {"lattice_angstrom": [[4.319, 8.638, 0.0], [-8.638, 4.319, 0.0], [0.433, 0.192, 38.998]], "species": ["Mo", "Mo", "Mo", "P", "P", "P", "P", "P", "P", "Mo", "Mo", "Mo", "Mo", "Mo", "Mo", "Mo", "Mo", "Mo", "P", "P", "P", "P", "P", "P", "As", "As", "As", "In", "In", "In", "In", "In", "As", "As", "As", "As", "As", "In", "In", "In", "In", "In", "As", "As", "As", "As", "As", "In", "In", "In", "In", "In", "As", "As", "As", "As", "As", "In", "In", "In", "In", "In", "As", "As", "As", "As", "As", "In", "In", "In", "In", "In", "As", "As", "As", "As", "As", "In", "In", "In", "In", "In", "As", "As", "As", "As", "As", "In", "In", "In", "In", "In", "As", "As", "As", "As", "As", "In", "In", "In", "In", "In", "As", "As", "As", "As", "P", "Mo", "P", "P", "P", "Mo", "P", "P", "Mo", "Mo", "Mo", "Mo", "Mo", "Mo", "Mo", "Mo", "Mo", "Mo", "Mo", "Mo", "P", "P", "P", "Mo", "Mo", "Mo", "P", "P", "P", "P", "P", "P", "Mo", "Mo", "Mo", "Mo", "Mo", "Mo", "P", "P", "P", "Mo", "Mo", "Mo", "P", "P", "P", "Mo", "Mo", "Mo", "Mo", "Mo", "Mo", "Mo", "Mo", "Mo", "Mo", "Mo", "Mo", "P", "P", "P"], "cartesian_positions_angstrom": [[-6.23, 5.055, -16.665], [-0.478, 2.191, -16.612], [-3.319, 3.606, -16.609], [-4.212, 12.683, -16.582], [-1.33, 11.243, -16.578], [1.54, 9.767, -16.513], [-4.422, 8.609, -16.16], [1.353, 5.755, -16.086], [-1.586, 7.19, -16.079], [-3.892, 6.272, -15.33], [-6.662, 7.696, -15.322], [-5.09, 10.785, -15.396], [-0.864, 4.9, -15.248], [-2.267, 9.396, -15.366], [0.58, 7.903, -15.259], [-5.249, 3.513, -14.463], [-8.073, 4.879, -14.451], [-2.338, 2.004, -14.356], [-3.004, 4.346, -14.164], [-0.077, 2.864, -14.167], [-5.866, 5.829, -13.863], [-3.139, 11.216, -13.794], [2.668, 8.26, -13.774], [-0.328, 9.832, -13.719], [-5.548, 9.127, -13.41], [-3.406, 7.947, -13.4], [-0.131, 6.375, -13.19], [-2.265, 2.117, -11.606], [1.986, 6.471, -11.563], [-1.933, 10.722, -11.551], [-6.193, 6.414, -11.384], [-2.073, 6.652, -11.424], [-2.204, 4.327, -10.062], [-6.433, 4.226, -9.956], [2.143, 8.634, -9.971], [2.108, 4.296, -9.939], [-2.131, 8.723, -9.831], [-8.644, 4.296, -8.435], [-0.073, 4.278, -8.42], [-4.286, 4.327, -8.396], [-4.371, 8.658, -8.378], [0.053, 8.648, -8.333], [0.015, 10.822, -6.864], [-4.313, 6.484, -6.887], [-4.325, 10.808, -6.878], [-0.009, 2.129, -6.901], [-0.002, 6.444, -6.894], [2.16, 6.478, -5.344], [-2.16, 2.16, -5.344], [-2.16, 6.478, -5.344], [-2.16, 10.797, -5.344], [-6.478, 6.478, -5.344], [2.16, 8.638, -3.818], [-2.16, 4.319, -3.818], [-2.16, 8.638, -3.818], [-6.478, 4.319, -3.818], [2.16, 4.319, -3.818], [-4.319, 8.638, -2.29], [0.0, 0.0, -2.29], [0.0, 4.319, -2.29], [0.0, 8.638, -2.29], [-4.319, 4.319, -2.29], [-4.319, 10.797, -0.764], [0.0, 2.16, -0.764], [0.0, 6.478, -0.764], [-4.319, 2.16, -0.764], [-4.319, 6.478, -0.764], [-2.16, 6.478, 0.764], [-2.16, 10.797, 0.764], [-6.478, 6.478, 0.764], [2.16, 6.478, 0.764], [-2.16, 2.16, 0.764], [-2.16, 8.638, 2.29], [-6.478, 4.319, 2.29], [2.16, 4.319, 2.29], [2.16, 8.638, 2.29], [-2.16, 4.319, 2.29], [0.0, 4.319, 3.818], [0.0, 8.638, 3.818], [-4.319, 4.319, 3.818], [-4.319, 8.638, 3.818], [4.319, 8.638, 3.818], [0.0, 6.478, 5.344], [-4.319, 2.16, 5.344], [-4.319, 6.478, 5.344], [-4.319, 10.797, 5.344], [0.0, 2.16, 5.344], [-6.502, 6.565, 6.856], [2.131, 6.48, 6.833], [-2.147, 2.164, 6.914], [-2.16, 6.421, 6.884], [-2.119, 10.745, 6.812], [-6.501, 4.324, 8.24], [-2.136, 8.609, 8.39], [1.996, 4.389, 8.442], [2.163, 8.59, 8.44], [-2.04, 4.302, 8.547], [-4.39, 9.306, 9.719], [-4.25, 12.162, 9.677], [-4.371, 4.524, 9.732], [0.006, 8.229, 9.924], [0.03, 5.072, 10.149], [-4.13, 6.956, 10.937], [-5.059, 3.065, 11.911], [-2.238, 1.579, 11.918], [-7.982, 4.518, 12.011], [-0.495, 8.648, 12.417], [0.081, 6.294, 12.741], [-2.132, 5.261, 12.969], [0.715, 3.934, 13.054], [-5.055, 6.701, 13.043], [-2.656, 7.676, 12.908], [2.334, 6.936, 12.875], [-3.571, 9.854, 12.91], [-0.352, 1.838, 13.637], [-3.193, 3.219, 13.639], [-6.061, 4.616, 13.67], [-1.43, 10.268, 13.914], [1.355, 8.861, 13.935], [-4.325, 11.784, 14.003], [-6.483, 7.424, 14.853], [-3.622, 5.992, 14.924], [-0.738, 4.565, 14.933], [1.752, 6.088, 15.107], [-1.038, 7.535, 15.148], [-3.86, 8.946, 15.158], [-7.595, 5.275, 15.375], [-1.839, 2.371, 15.399], [-4.693, 3.785, 15.408], [-2.539, 11.728, 16.343], [3.203, 8.861, 16.341], [0.326, 10.264, 16.328], [-4.843, 10.771, 16.433], [0.947, 7.873, 16.47], [-1.947, 9.331, 16.487], [-5.027, 6.759, 16.736], [0.729, 3.872, 16.737], [-2.168, 5.299, 16.754], [-7.166, 6.093, 17.582], [-1.407, 3.197, 17.6], [-4.294, 4.636, 17.603], [-5.791, 8.845, 17.555], [-0.042, 5.954, 17.571], [-2.898, 7.39, 17.6], [-6.536, 3.76, 18.646], [-0.768, 0.894, 18.643], [-3.64, 2.323, 18.644], [-4.539, 11.373, 18.792], [1.241, 8.483, 18.806], [-1.635, 9.925, 18.811], [-3.882, 9.07, 19.207], [1.867, 6.176, 19.211], [-0.98, 7.614, 19.219], [-5.085, 6.669, 19.555], [0.666, 3.793, 19.58], [-2.182, 5.21, 19.582], [-7.616, 5.199, 20.191], [-1.859, 2.303, 20.206], [-4.731, 3.756, 20.193], [-5.467, 9.499, 21.04], [0.301, 6.631, 21.088], [-2.575, 8.037, 21.032], [-2.92, 10.972, 21.177], [2.815, 8.083, 21.215], [-0.035, 9.522, 21.222], [-6.542, 7.351, 21.336], [-0.768, 4.486, 21.382], [-3.663, 5.896, 21.327]]}, "structure_relaxed_in_r2scan": {"lattice_angstrom": [[4.319, 8.638, 0.0], [-8.638, 4.319, 0.0], [0.41, 0.214, 38.998]], "species": ["Mo", "Mo", "Mo", "P", "P", "P", "P", "P", "P", "Mo", "Mo", "Mo", "Mo", "Mo", "Mo", "Mo", "Mo", "Mo", "P", "P", "P", "P", "P", "P", "As", "As", "As", "In", "In", "In", "In", "In", "As", "As", "As", "As", "As", "In", "In", "In", "In", "In", "As", "As", "As", "As", "As", "In", "In", "In", "In", "In", "As", "As", "As", "As", "As", "In", "In", "In", "In", "In", "As", "As", "As", "As", "As", "In", "In", "In", "In", "In", "As", "As", "As", "As", "As", "In", "In", "In", "In", "In", "As", "As", "As", "As", "As", "In", "In", "In", "In", "In", "As", "As", "As", "As", "As", "In", "In", "In", "In", "In", "As", "As", "As", "As", "P", "Mo", "P", "P", "P", "Mo", "P", "P", "Mo", "Mo", "Mo", "Mo", "Mo", "Mo", "Mo", "Mo", "Mo", "Mo", "Mo", "Mo", "P", "P", "P", "Mo", "Mo", "Mo", "P", "P", "P", "P", "P", "P", "Mo", "Mo", "Mo", "Mo", "Mo", "Mo", "P", "P", "P", "Mo", "Mo", "Mo", "P", "P", "P", "Mo", "Mo", "Mo", "Mo", "Mo", "Mo", "Mo", "Mo", "Mo", "Mo", "Mo", "Mo", "P", "P", "P"], "cartesian_positions_angstrom": [[-6.214, 5.032, -16.567], [-0.45, 2.149, -16.521], [-3.195, 3.567, -16.48], [-4.171, 12.61, -16.503], [-1.287, 11.182, -16.493], [1.573, 9.704, -16.444], [-4.412, 8.545, -16.142], [1.392, 5.662, -16.059], [-1.527, 7.123, -16.056], [-3.833, 6.202, -15.32], [-6.677, 7.571, -15.295], [-5.075, 10.709, -15.392], [-0.832, 4.768, -15.19], [-2.24, 9.309, -15.325], [0.637, 7.821, -15.252], [-5.171, 3.457, -14.406], [-8.035, 4.881, -14.401], [-2.255, 1.978, -14.318], [-2.921, 4.332, -14.024], [0.017, 2.86, -13.798], [-5.787, 5.783, -13.867], [-3.122, 11.177, -13.766], [2.717, 8.227, -13.702], [-0.247, 9.785, -13.622], [-5.531, 9.084, -13.376], [-3.373, 7.874, -13.368], [-0.08, 6.322, -13.176], [-2.176, 2.107, -11.544], [2.044, 6.526, -11.569], [-1.909, 10.793, -11.544], [-6.851, 6.487, -11.555], [-2.023, 6.629, -11.432], [-2.196, 4.348, -10.029], [-6.478, 4.322, -9.984], [2.153, 8.632, -9.904], [2.087, 4.329, -9.961], [-2.115, 8.738, -9.86], [-8.614, 4.282, -8.406], [-0.049, 4.307, -8.413], [-4.328, 4.366, -8.438], [-4.374, 8.642, -8.433], [0.03, 8.684, -8.322], [0.008, 10.865, -6.86], [-4.316, 6.497, -6.884], [-4.326, 10.779, -6.871], [-0.008, 2.142, -6.884], [-0.007, 6.472, -6.875], [2.16, 6.478, -5.344], [-2.16, 2.16, -5.344], [-2.16, 6.478, -5.344], [-2.16, 10.797, -5.344], [-6.478, 6.478, -5.344], [2.16, 8.638, -3.818], [-2.16, 4.319, -3.818], [-2.16, 8.638, -3.818], [-6.478, 4.319, -3.818], [2.16, 4.319, -3.818], [-4.319, 8.638, -2.29], [0.0, 0.0, -2.29], [0.0, 4.319, -2.29], [0.0, 8.638, -2.29], [-4.319, 4.319, -2.29], [-4.319, 10.797, -0.764], [0.0, 2.16, -0.764], [0.0, 6.478, -0.764], [-4.319, 2.16, -0.764], [-4.319, 6.478, -0.764], [-2.16, 6.478, 0.764], [-2.16, 10.797, 0.764], [-6.478, 6.478, 0.764], [2.16, 6.478, 0.764], [-2.16, 2.16, 0.764], [-2.16, 8.638, 2.29], [-6.478, 4.319, 2.29], [2.16, 4.319, 2.29], [2.16, 8.638, 2.29], [-2.16, 4.319, 2.29], [0.0, 4.319, 3.818], [0.0, 8.638, 3.818], [-4.319, 4.319, 3.818], [-4.319, 8.638, 3.818], [4.319, 8.638, 3.818], [0.0, 6.478, 5.344], [-4.319, 2.16, 5.344], [-4.319, 6.478, 5.344], [-4.319, 10.797, 5.344], [0.0, 2.16, 5.344], [-6.506, 6.568, 6.88], [2.122, 6.459, 6.851], [-2.139, 2.21, 6.91], [-2.158, 6.423, 6.894], [-2.125, 10.802, 6.826], [-6.512, 4.35, 8.301], [-2.175, 8.649, 8.35], [1.962, 4.378, 8.458], [2.17, 8.625, 8.386], [-2.052, 4.324, 8.565], [-4.414, 9.335, 9.704], [-4.292, 12.17, 9.712], [-4.367, 4.572, 9.801], [-0.002, 8.795, 9.867], [0.008, 5.187, 10.201], [-4.077, 7.007, 10.978], [-5.036, 3.037, 11.954], [-2.186, 1.57, 11.946], [-7.964, 4.51, 12.049], [-0.437, 8.592, 12.356], [0.122, 6.279, 12.838], [-2.105, 5.256, 13.015], [0.725, 3.869, 13.084], [-5.058, 6.68, 13.079], [-2.599, 7.676, 12.967], [2.356, 6.943, 12.906], [-3.441, 9.898, 12.931], [-0.316, 1.788, 13.714], [-3.146, 3.197, 13.678], [-6.045, 4.609, 13.724], [-1.314, 10.21, 13.962], [1.373, 8.865, 13.981], [-4.331, 11.771, 14.039], [-6.458, 7.426, 14.912], [-3.615, 5.973, 14.952], [-0.693, 4.507, 14.967], [1.831, 6.069, 15.158], [-0.977, 7.542, 15.134], [-3.84, 8.942, 15.154], [-7.572, 5.217, 15.431], [-1.807, 2.346, 15.458], [-4.669, 3.75, 15.443], [-2.499, 11.701, 16.439], [3.216, 8.841, 16.431], [0.374, 10.248, 16.4], [-4.798, 10.742, 16.467], [0.984, 7.868, 16.492], [-1.903, 9.328, 16.492], [-5.022, 6.693, 16.765], [0.734, 3.8, 16.78], [-2.143, 5.259, 16.773], [-7.141, 6.046, 17.638], [-1.395, 3.183, 17.674], [-4.258, 4.606, 17.662], [-5.771, 8.799, 17.572], [0.006, 5.915, 17.551], [-2.892, 7.371, 17.561], [-6.504, 3.718, 18.724], [-0.765, 0.843, 18.707], [-3.621, 2.287, 18.699], [-4.512, 11.335, 18.82], [1.243, 8.434, 18.829], [-1.616, 9.876, 18.828], [-3.868, 8.994, 19.212], [1.872, 6.119, 19.216], [-0.99, 7.526, 19.23], [-5.052, 6.608, 19.574], [0.66, 3.759, 19.603], [-2.154, 5.171, 19.616], [-7.626, 5.127, 20.266], [-1.872, 2.21, 20.278], [-4.708, 3.672, 20.277], [-5.457, 9.45, 21.034], [0.337, 6.584, 21.108], [-2.565, 8.001, 21.066], [-2.892, 10.941, 21.251], [2.852, 8.074, 21.282], [-0.036, 9.468, 21.31], [-6.528, 7.314, 21.335], [-0.732, 4.454, 21.415], [-3.648, 5.84, 21.357]]}}, {"contact_face": "(100)", "contact_strains_percent": [2.6, 0.5], "area_angstrom2": 93.3, "formula": "As39In40Mo63P45", "electron_barrier_eV": -0.23, "hole_barrier_eV": 0.48, "interface_energy_J_per_m2": 1.22, "rough_electron_barriers_at_the_semiconductors_upper_and_lower_faces_from_the_field_in_its_middle_eV": [-0.34, -0.13], "k_mesh": [4, 4, 1], "largest_force_eV_per_angstrom": 0.112, "relaxation_settled": true, "thickest_mixed_layer_angstrom": 0.0, "contact_atoms": 108, "contact_atoms_over_3.6_angstrom_from_the_semiconductors": 83, "structure_from_the_learned_potential": {"lattice_angstrom": [[4.319, 8.638, 0.0], [-8.638, 4.319, 0.0], [2.123, 3.842, 41.761]], "species": ["Mo", "Mo", "Mo", "Mo", "Mo", "Mo", "Mo", "Mo", "Mo", "Mo", "Mo", "P", "P", "Mo", "P", "P", "P", "P", "P", "P", "P", "In", "In", "In", "In", "In", "As", "As", "As", "As", "As", "In", "In", "In", "In", "In", "As", "As", "As", "As", "As", "In", "In", "In", "In", "In", "As", "As", "As", "As", "As", "In", "In", "In", "In", "In", "As", "As", "As", "As", "As", "In", "In", "In", "In", "In", "As", "As", "As", "As", "As", "In", "In", "In", "In", "In", "As", "As", "As", "As", "As", "In", "In", "In", "In", "In", "As", "As", "As", "As", "As", "In", "In", "In", "In", "In", "As", "As", "As", "As", "Mo", "P", "P", "P", "Mo", "P", "P", "P", "Mo", "Mo", "Mo", "Mo", "Mo", "Mo", "Mo", "Mo", "Mo", "Mo", "Mo", "Mo", "Mo", "P", "P", "P", "Mo", "Mo", "Mo", "P", "P", "P", "P", "P", "P", "Mo", "Mo", "Mo", "Mo", "Mo", "Mo", "P", "P", "P", "Mo", "Mo", "Mo", "P", "P", "P", "Mo", "Mo", "Mo", "Mo", "Mo", "Mo", "Mo", "Mo", "Mo", "Mo", "Mo", "Mo", "P", "P", "P", "Mo", "Mo", "Mo", "P", "P", "P", "P", "P", "P", "Mo", "Mo", "Mo", "Mo", "Mo", "Mo", "P", "P", "P", "Mo", "Mo", "Mo", "P", "P", "P"], "cartesian_positions_angstrom": [[-6.286, 3.868, -16.355], [-3.367, 2.42, -16.299], [-0.553, 1.022, -16.28], [-6.654, 6.695, -15.462], [-0.91, 3.821, -15.449], [-3.774, 5.28, -15.399], [-4.395, 11.291, -15.02], [1.373, 8.368, -15.026], [-1.483, 9.824, -14.991], [1.676, 5.352, -14.756], [-1.207, 6.823, -14.697], [-4.784, 3.314, -14.537], [-7.637, 4.745, -14.518], [-4.065, 8.274, -14.687], [-1.922, 1.863, -14.389], [-0.275, 4.937, -13.462], [-6.052, 7.855, -13.462], [-3.239, 6.442, -13.39], [2.502, 7.032, -13.318], [-3.27, 10.004, -13.305], [-0.32, 8.511, -13.266], [-1.458, 2.103, -11.753], [-7.229, 6.567, -11.565], [-1.486, 6.443, -11.41], [1.549, 6.514, -11.013], [-2.369, 10.667, -11.092], [-2.103, 4.195, -10.106], [-6.467, 4.396, -10.085], [2.135, 8.828, -9.93], [2.118, 4.236, -9.853], [-2.126, 8.485, -9.765], [-4.254, 4.316, -8.547], [4.314, 8.631, -8.443], [-0.07, 4.272, -8.369], [-4.367, 8.591, -8.323], [0.056, 8.722, -8.285], [-0.004, 10.898, -6.862], [-4.321, 6.399, -6.892], [-4.312, 10.805, -6.889], [0.003, 2.118, -6.86], [0.001, 6.476, -6.882], [2.16, 6.478, -5.344], [-2.16, 2.16, -5.344], [-2.16, 6.478, -5.344], [-2.16, 10.797, -5.344], [-6.478, 6.478, -5.344], [2.16, 8.638, -3.818], [-2.16, 4.319, -3.818], [-2.16, 8.638, -3.818], [-6.478, 4.319, -3.818], [2.16, 4.319, -3.818], [-4.319, 8.638, -2.29], [0.0, 0.0, -2.29], [0.0, 4.319, -2.29], [0.0, 8.638, -2.29], [-4.319, 4.319, -2.29], [-4.319, 10.797, -0.764], [0.0, 2.16, -0.764], [0.0, 6.478, -0.764], [-4.319, 2.16, -0.764], [-4.319, 6.478, -0.764], [-2.16, 6.478, 0.764], [-2.16, 10.797, 0.764], [-6.478, 6.478, 0.764], [2.16, 6.478, 0.764], [-2.16, 2.16, 0.764], [-2.16, 8.638, 2.29], [-6.478, 4.319, 2.29], [2.16, 4.319, 2.29], [2.16, 8.638, 2.29], [-2.16, 4.319, 2.29], [0.0, 4.319, 3.818], [0.0, 8.638, 3.818], [-4.319, 4.319, 3.818], [-4.319, 8.638, 3.818], [4.319, 8.638, 3.818], [0.0, 6.478, 5.344], [-4.319, 2.16, 5.344], [-4.319, 6.478, 5.344], [-4.319, 10.797, 5.344], [0.0, 2.16, 5.344], [-6.484, 6.573, 6.806], [2.129, 6.55, 6.838], [-2.167, 2.12, 6.895], [-2.162, 6.56, 6.912], [-2.115, 10.627, 6.844], [-6.501, 4.294, 8.121], [2.085, 4.393, 8.349], [-2.067, 4.318, 8.391], [2.047, 8.617, 8.544], [-2.147, 8.631, 8.663], [-4.383, 4.476, 9.584], [-4.255, 12.335, 9.608], [-4.566, 9.515, 9.954], [0.038, 4.703, 9.964], [0.006, 7.784, 10.163], [-4.051, 6.972, 10.735], [-1.687, 1.822, 11.845], [-7.552, 4.647, 11.884], [-4.615, 3.199, 11.9], [0.195, 5.797, 12.582], [0.953, 3.54, 12.642], [-1.986, 4.914, 12.667], [-4.89, 6.197, 12.734], [-5.39, 8.567, 12.751], [-0.357, 8.196, 12.906], [-3.192, 9.624, 12.896], [2.546, 6.682, 12.904], [-2.638, 7.201, 12.905], [-2.199, 11.669, 13.567], [0.741, 10.237, 13.564], [3.54, 8.787, 13.581], [-6.903, 6.035, 13.892], [-1.036, 3.134, 13.904], [-3.892, 4.495, 13.956], [1.096, 7.449, 14.833], [-4.648, 10.317, 14.845], [-1.759, 8.93, 14.874], [1.438, 4.509, 15.032], [-1.444, 5.921, 15.072], [-4.333, 7.369, 15.09], [-0.67, 11.088, 15.326], [-3.573, 12.515, 15.323], [2.188, 9.616, 15.341], [-5.739, 4.6, 16.285], [0.024, 1.712, 16.276], [-2.816, 3.134, 16.286], [-6.345, 6.998, 16.4], [-0.543, 4.106, 16.403], [-3.441, 5.534, 16.416], [-3.232, 9.561, 16.671], [2.522, 6.682, 16.654], [-0.354, 8.121, 16.665], [-3.981, 11.676, 17.526], [1.78, 8.791, 17.531], [-1.092, 10.243, 17.536], [-5.361, 8.912, 17.56], [0.401, 6.032, 17.564], [-2.476, 7.47, 17.573], [-6.085, 3.87, 18.574], [-0.325, 0.988, 18.583], [-3.198, 2.425, 18.585], [-6.645, 6.348, 18.728], [-0.877, 3.466, 18.731], [-3.761, 4.904, 18.734], [-4.418, 7.197, 19.081], [1.346, 4.322, 19.078], [-1.535, 5.755, 19.082], [-3.145, 9.732, 19.494], [2.614, 6.855, 19.496], [-0.269, 8.295, 19.495], [-7.828, 3.968, 20.163], [-2.073, 1.091, 20.168], [-4.954, 2.534, 20.166], [-5.647, 8.341, 20.797], [0.114, 5.463, 20.797], [-2.767, 6.902, 20.799], [-5.331, 5.362, 21.107], [0.423, 2.478, 21.103], [-2.455, 3.922, 21.106], [-4.569, 10.488, 21.287], [1.188, 7.61, 21.288], [-1.691, 9.048, 21.29], [-2.446, 11.122, 22.408], [3.309, 8.246, 22.404], [0.422, 9.688, 22.408], [-7.343, 4.938, 22.428], [-1.589, 2.06, 22.429], [-4.466, 3.5, 22.437], [-4.254, 7.522, 22.663], [1.504, 4.646, 22.666], [-1.371, 6.082, 22.663], [-5.002, 9.644, 23.485], [0.764, 6.763, 23.492], [-2.108, 8.2, 23.495], [-6.386, 6.872, 23.552], [-0.62, 3.99, 23.555], [-3.494, 5.429, 23.554], [-2.796, 10.392, 24.734], [2.945, 7.516, 24.723], [0.048, 8.956, 24.738], [-7.632, 4.32, 24.726], [-1.909, 1.443, 24.73], [-4.764, 2.891, 24.753], [-5.41, 5.197, 25.107], [0.324, 2.29, 25.07], [-2.541, 3.746, 25.094]]}, "structure_relaxed_in_r2scan": {"lattice_angstrom": [[4.319, 8.638, 0.0], [-8.638, 4.319, 0.0], [2.235, 3.972, 41.739]], "species": ["Mo", "Mo", "Mo", "Mo", "Mo", "Mo", "Mo", "Mo", "Mo", "Mo", "Mo", "P", "P", "Mo", "P", "P", "P", "P", "P", "P", "P", "In", "In", "In", "In", "In", "As", "As", "As", "As", "As", "In", "In", "In", "In", "In", "As", "As", "As", "As", "As", "In", "In", "In", "In", "In", "As", "As", "As", "As", "As", "In", "In", "In", "In", "In", "As", "As", "As", "As", "As", "In", "In", "In", "In", "In", "As", "As", "As", "As", "As", "In", "In", "In", "In", "In", "As", "As", "As", "As", "As", "In", "In", "In", "In", "In", "As", "As", "As", "As", "As", "In", "In", "In", "In", "In", "As", "As", "As", "As", "Mo", "P", "P", "P", "Mo", "P", "P", "P", "Mo", "Mo", "Mo", "Mo", "Mo", "Mo", "Mo", "Mo", "Mo", "Mo", "Mo", "Mo", "Mo", "P", "P", "P", "Mo", "Mo", "Mo", "P", "P", "P", "P", "P", "P", "Mo", "Mo", "Mo", "Mo", "Mo", "Mo", "P", "P", "P", "Mo", "Mo", "Mo", "P", "P", "P", "Mo", "Mo", "Mo", "Mo", "Mo", "Mo", "Mo", "Mo", "Mo", "Mo", "Mo", "Mo", "P", "P", "P", "Mo", "Mo", "Mo", "P", "P", "P", "P", "P", "P", "Mo", "Mo", "Mo", "Mo", "Mo", "Mo", "P", "P", "P", "Mo", "Mo", "Mo", "P", "P", "P"], "cartesian_positions_angstrom": [[-6.331, 3.816, -16.28], [-3.454, 2.386, -16.196], [-0.608, 0.975, -16.183], [-6.729, 6.628, -15.467], [-0.994, 3.762, -15.472], [-3.84, 5.22, -15.429], [-4.43, 11.272, -15.072], [1.316, 8.357, -15.066], [-1.551, 9.796, -15.043], [1.588, 5.29, -14.776], [-1.292, 6.765, -14.676], [-4.853, 3.275, -14.424], [-7.671, 4.684, -14.43], [-4.142, 8.176, -14.704], [-1.976, 1.802, -14.311], [-0.323, 4.858, -13.442], [-6.124, 7.843, -13.454], [-3.325, 6.376, -13.36], [2.434, 6.981, -13.354], [-3.351, 9.947, -13.337], [-0.368, 8.506, -13.268], [-1.421, 2.177, -11.689], [-7.225, 6.606, -11.49], [-1.339, 6.491, -11.483], [1.569, 6.563, -10.98], [-2.338, 10.692, -11.16], [-2.12, 4.283, -10.112], [-6.466, 4.41, -10.076], [2.172, 8.864, -9.892], [2.166, 4.281, -9.827], [-2.103, 8.501, -9.818], [-4.254, 4.334, -8.546], [4.339, 8.639, -8.423], [-0.059, 4.308, -8.393], [-4.312, 8.6, -8.333], [0.059, 8.741, -8.308], [-0.006, 10.908, -6.854], [-4.315, 6.416, -6.878], [-4.306, 10.807, -6.875], [0.008, 2.149, -6.859], [-0.001, 6.497, -6.872], [2.16, 6.478, -5.344], [-2.16, 2.16, -5.344], [-2.16, 6.478, -5.344], [-2.16, 10.797, -5.344], [-6.478, 6.478, -5.344], [2.16, 8.638, -3.818], [-2.16, 4.319, -3.818], [-2.16, 8.638, -3.818], [-6.478, 4.319, -3.818], [2.16, 4.319, -3.818], [-4.319, 8.638, -2.29], [0.0, 0.0, -2.29], [0.0, 4.319, -2.29], [0.0, 8.638, -2.29], [-4.319, 4.319, -2.29], [-4.319, 10.797, -0.764], [0.0, 2.16, -0.764], [0.0, 6.478, -0.764], [-4.319, 2.16, -0.764], [-4.319, 6.478, -0.764], [-2.16, 6.478, 0.764], [-2.16, 10.797, 0.764], [-6.478, 6.478, 0.764], [2.16, 6.478, 0.764], [-2.16, 2.16, 0.764], [-2.16, 8.638, 2.29], [-6.478, 4.319, 2.29], [2.16, 4.319, 2.29], [2.16, 8.638, 2.29], [-2.16, 4.319, 2.29], [0.0, 4.319, 3.818], [0.0, 8.638, 3.818], [-4.319, 4.319, 3.818], [-4.319, 8.638, 3.818], [4.319, 8.638, 3.818], [0.0, 6.478, 5.344], [-4.319, 2.16, 5.344], [-4.319, 6.478, 5.344], [-4.319, 10.797, 5.344], [0.0, 2.16, 5.344], [-6.484, 6.582, 6.825], [2.126, 6.534, 6.863], [-2.167, 2.126, 6.888], [-2.166, 6.564, 6.913], [-2.114, 10.646, 6.872], [-6.506, 4.315, 8.143], [2.113, 4.38, 8.386], [-2.121, 4.325, 8.377], [2.042, 8.649, 8.516], [-2.17, 8.624, 8.666], [-4.405, 4.502, 9.641], [-4.279, 12.334, 9.606], [-4.521, 9.547, 9.991], [-0.008, 4.763, 9.914], [0.015, 7.852, 10.181], [-4.121, 6.951, 10.809], [-1.707, 1.718, 11.822], [-7.544, 4.587, 11.898], [-4.619, 3.126, 11.898], [0.172, 5.72, 12.566], [0.945, 3.507, 12.704], [-1.979, 4.853, 12.685], [-4.912, 6.146, 12.945], [-5.4, 8.511, 12.709], [-0.402, 8.129, 12.921], [-3.199, 9.576, 12.902], [2.536, 6.619, 12.928], [-2.634, 7.126, 12.866], [-2.188, 11.613, 13.575], [0.717, 10.158, 13.556], [3.516, 8.721, 13.584], [-7.008, 5.957, 13.926], [-1.068, 3.033, 13.904], [-3.859, 4.359, 13.976], [1.091, 7.41, 14.828], [-4.649, 10.283, 14.847], [-1.763, 8.888, 14.888], [1.416, 4.491, 14.982], [-1.433, 5.864, 15.025], [-4.32, 7.362, 15.047], [-0.669, 11.038, 15.342], [-3.575, 12.469, 15.328], [2.17, 9.558, 15.34], [-5.747, 4.562, 16.286], [-0.006, 1.684, 16.292], [-2.79, 3.073, 16.303], [-6.356, 6.971, 16.372], [-0.536, 4.088, 16.401], [-3.433, 5.498, 16.381], [-3.239, 9.532, 16.676], [2.511, 6.646, 16.657], [-0.356, 8.087, 16.672], [-3.993, 11.634, 17.535], [1.771, 8.746, 17.541], [-1.1, 10.201, 17.547], [-5.374, 8.866, 17.562], [0.388, 5.989, 17.585], [-2.488, 7.424, 17.572], [-6.087, 3.847, 18.543], [-0.328, 0.961, 18.565], [-3.197, 2.396, 18.569], [-6.656, 6.315, 18.691], [-0.883, 3.429, 18.703], [-3.77, 4.866, 18.694], [-4.421, 7.164, 19.085], [1.343, 4.294, 19.091], [-1.546, 5.725, 19.091], [-3.129, 9.745, 19.514], [2.622, 6.868, 19.515], [-0.252, 8.306, 19.518], [-7.81, 3.972, 20.144], [-2.055, 1.094, 20.151], [-4.945, 2.545, 20.147], [-5.608, 8.383, 20.779], [0.143, 5.501, 20.782], [-2.735, 6.944, 20.784], [-5.362, 5.278, 21.098], [0.391, 2.409, 21.102], [-2.482, 3.848, 21.101], [-4.548, 10.511, 21.305], [1.207, 7.627, 21.31], [-1.672, 9.069, 21.31], [-2.417, 11.166, 22.411], [3.336, 8.291, 22.414], [0.453, 9.729, 22.409], [-7.331, 4.952, 22.439], [-1.575, 2.072, 22.443], [-4.446, 3.511, 22.45], [-4.217, 7.579, 22.673], [1.54, 4.692, 22.673], [-1.34, 6.132, 22.673], [-4.972, 9.694, 23.524], [0.796, 6.8, 23.526], [-2.074, 8.238, 23.537], [-6.358, 6.889, 23.476], [-0.603, 4.012, 23.479], [-3.479, 5.453, 23.481], [-2.762, 10.456, 24.725], [2.98, 7.588, 24.72], [0.095, 9.031, 24.714], [-7.62, 4.345, 24.717], [-1.887, 1.483, 24.72], [-4.736, 2.919, 24.737], [-5.38, 5.253, 25.059], [0.366, 2.356, 25.038], [-2.506, 3.804, 25.05]]}}, {"contact_face": "(100)", "contact_strains_percent": [2.6, 0.5], "area_angstrom2": 93.3, "formula": "As38In40Mo64P46", "electron_barrier_eV": -0.45, "hole_barrier_eV": 0.7, "interface_energy_J_per_m2": 1.17, "rough_electron_barriers_at_the_semiconductors_upper_and_lower_faces_from_the_field_in_its_middle_eV": [-0.59, -0.31], "k_mesh": [4, 4, 1], "largest_force_eV_per_angstrom": 0.078, "relaxation_settled": true, "thickest_mixed_layer_angstrom": 0.0, "contact_atoms": 110, "contact_atoms_over_3.6_angstrom_from_the_semiconductors": 85, "structure_from_the_learned_potential": {"lattice_angstrom": [[4.319, 8.638, 0.0], [-8.638, 4.319, 0.0], [-4.542, -0.194, 41.946]], "species": ["Mo", "Mo", "Mo", "Mo", "Mo", "Mo", "Mo", "Mo", "Mo", "Mo", "P", "Mo", "Mo", "P", "P", "P", "P", "P", "Mo", "P", "P", "P", "In", "In", "In", "In", "In", "As", "As", "As", "As", "As", "In", "In", "In", "In", "In", "As", "As", "As", "As", "As", "In", "In", "In", "In", "In", "As", "As", "As", "As", "As", "In", "In", "In", "In", "In", "As", "As", "As", "As", "As", "In", "In", "In", "In", "In", "As", "As", "As", "As", "As", "In", "In", "In", "In", "In", "As", "As", "As", "As", "As", "In", "In", "In", "In", "In", "As", "As", "As", "As", "As", "In", "In", "In", "In", "As", "In", "As", "As", "P", "P", "P", "Mo", "Mo", "Mo", "P", "P", "P", "P", "Mo", "Mo", "Mo", "Mo", "Mo", "Mo", "Mo", "Mo", "Mo", "Mo", "Mo", "Mo", "P", "P", "P", "Mo", "Mo", "Mo", "P", "P", "P", "P", "P", "P", "Mo", "Mo", "Mo", "Mo", "Mo", "Mo", "P", "P", "P", "Mo", "Mo", "Mo", "P", "P", "P", "Mo", "Mo", "Mo", "Mo", "Mo", "Mo", "Mo", "Mo", "Mo", "Mo", "Mo", "Mo", "P", "P", "P", "Mo", "Mo", "Mo", "P", "P", "P", "P", "P", "P", "Mo", "Mo", "Mo", "Mo", "Mo", "Mo", "P", "P", "P", "Mo", "Mo", "Mo", "P", "P", "P"], "cartesian_positions_angstrom": [[2.664, 7.385, -16.42], [1.324, 4.625, -16.433], [-0.276, 1.434, -16.431], [-3.143, 12.127, -15.695], [-4.633, 9.152, -15.694], [-6.046, 6.318, -15.652], [1.355, 9.779, -15.195], [-0.066, 6.972, -15.194], [-1.482, 4.045, -15.151], [-1.716, 9.516, -14.856], [0.621, 2.983, -14.744], [-3.136, 6.645, -14.831], [-4.506, 3.831, -14.802], [3.434, 8.726, -14.471], [2.04, 5.966, -14.515], [-1.989, 11.569, -13.591], [-3.566, 8.567, -13.536], [-5.048, 5.809, -13.528], [-4.354, 10.827, -13.667], [-1.33, 5.822, -13.486], [-0.017, 8.71, -13.439], [-2.809, 2.854, -13.451], [-6.958, 6.398, -11.665], [-1.335, 2.156, -11.47], [2.682, 6.494, -11.404], [-2.824, 10.882, -11.192], [-1.999, 6.4, -11.163], [2.14, 4.266, -10.079], [2.163, 8.677, -10.019], [-6.518, 4.399, -9.874], [-2.161, 8.66, -9.917], [-2.14, 4.187, -9.847], [-4.396, 8.576, -8.421], [4.261, 8.651, -8.354], [0.058, 8.663, -8.416], [-4.346, 4.285, -8.374], [0.065, 4.351, -8.387], [-0.002, 10.78, -6.868], [-4.322, 6.453, -6.877], [-4.328, 10.761, -6.9], [0.002, 2.185, -6.865], [0.015, 6.508, -6.887], [2.16, 6.478, -5.344], [-2.16, 2.16, -5.344], [-2.16, 6.478, -5.344], [-2.16, 10.797, -5.344], [-6.478, 6.478, -5.344], [2.16, 8.638, -3.818], [-2.16, 4.319, -3.818], [-2.16, 8.638, -3.818], [-6.478, 4.319, -3.818], [2.16, 4.319, -3.818], [-4.319, 8.638, -2.29], [0.0, 0.0, -2.29], [0.0, 4.319, -2.29], [0.0, 8.638, -2.29], [-4.319, 4.319, -2.29], [-4.319, 10.797, -0.764], [0.0, 2.16, -0.764], [0.0, 6.478, -0.764], [-4.319, 2.16, -0.764], [-4.319, 6.478, -0.764], [-2.16, 6.478, 0.764], [-2.16, 10.797, 0.764], [-6.478, 6.478, 0.764], [2.16, 6.478, 0.764], [-2.16, 2.16, 0.764], [-2.16, 8.638, 2.29], [-6.478, 4.319, 2.29], [2.16, 4.319, 2.29], [2.16, 8.638, 2.29], [-2.16, 4.319, 2.29], [0.0, 4.319, 3.818], [0.0, 8.638, 3.818], [-4.319, 4.319, 3.818], [-4.319, 8.638, 3.818], [4.319, 8.638, 3.818], [0.0, 6.478, 5.344], [-4.319, 2.16, 5.344], [-4.319, 6.478, 5.344], [-4.319, 10.797, 5.344], [0.0, 2.16, 5.344], [-6.468, 6.441, 6.883], [2.15, 6.495, 6.864], [-2.133, 2.136, 6.939], [-2.185, 6.492, 6.831], [-2.155, 10.844, 6.766], [-2.069, 8.712, 8.255], [-6.352, 4.228, 8.418], [-6.336, 8.646, 8.399], [-2.425, 4.388, 8.453], [1.972, 8.583, 8.552], [-4.32, 12.59, 9.608], [-4.136, 8.607, 9.842], [-4.337, 3.555, 10.13], [-0.271, 8.313, 10.15], [-1.422, 5.651, 10.331], [0.958, 4.758, 10.645], [-4.947, 10.594, 11.778], [-7.886, 4.827, 11.947], [-6.334, 7.444, 12.059], [-3.326, 7.923, 12.224], [-1.868, 10.714, 12.613], [-2.452, 5.723, 12.773], [-3.927, 2.779, 12.804], [-1.029, 8.521, 12.843], [1.383, 9.141, 12.913], [-4.74, 5.017, 12.822], [-1.533, 3.388, 12.94], [-0.088, 6.29, 13.033], [2.032, 5.19, 13.481], [0.561, 2.398, 13.581], [3.438, 8.08, 13.576], [-3.659, 9.785, 13.824], [-4.911, 7.082, 13.897], [-6.569, 4.0, 13.912], [-0.756, 4.794, 14.886], [-2.201, 1.916, 14.887], [0.723, 7.7, 14.896], [-0.848, 10.244, 15.07], [-3.707, 4.474, 15.073], [-2.255, 7.37, 15.096], [2.869, 6.552, 15.305], [0.011, 0.841, 15.311], [1.452, 3.736, 15.326], [-6.468, 5.884, 16.28], [-5.02, 8.748, 16.258], [-3.601, 11.607, 16.256], [-4.076, 6.468, 16.427], [-2.641, 9.348, 16.428], [-5.533, 3.599, 16.42], [-1.508, 3.382, 16.692], [-0.06, 6.264, 16.689], [1.384, 9.142, 16.703], [0.623, 4.124, 17.533], [2.069, 6.992, 17.53], [-0.811, 1.246, 17.532], [-2.15, 5.509, 17.595], [-0.708, 8.391, 17.598], [-3.599, 2.627, 17.584], [-7.19, 6.231, 18.569], [-5.755, 9.107, 18.582], [-4.317, 11.983, 18.568], [-4.718, 6.794, 18.747], [-3.282, 9.67, 18.748], [-6.164, 3.915, 18.74], [-3.872, 4.566, 19.093], [-2.43, 7.448, 19.098], [-0.994, 10.332, 19.096], [-1.325, 3.291, 19.498], [0.121, 6.172, 19.497], [1.561, 9.058, 19.498], [1.557, 3.645, 20.168], [3.0, 6.532, 20.17], [0.12, 0.769, 20.162], [-2.713, 5.787, 20.797], [-1.271, 8.669, 20.796], [-4.167, 2.916, 20.806], [-5.704, 5.482, 21.134], [-4.27, 8.37, 21.138], [-2.826, 11.245, 21.137], [-0.568, 4.712, 21.286], [0.874, 7.596, 21.286], [-2.023, 1.843, 21.29], [0.072, 2.574, 22.38], [1.521, 5.472, 22.385], [2.969, 8.365, 22.383], [-6.115, 7.481, 22.465], [-4.672, 10.369, 22.474], [-7.543, 4.602, 22.463], [-3.549, 4.415, 22.682], [-2.1, 7.284, 22.67], [-0.674, 10.164, 22.684], [-1.415, 5.143, 23.495], [0.023, 8.021, 23.495], [-2.862, 2.269, 23.476], [-4.171, 6.538, 23.621], [-2.745, 9.388, 23.626], [-5.627, 3.648, 23.588], [-0.677, 2.904, 24.659], [0.765, 5.85, 24.672], [2.252, 8.765, 24.664], [-6.792, 7.795, 24.756], [-5.324, 10.729, 24.764], [-8.165, 4.916, 24.774], [-5.882, 5.579, 25.127], [-4.509, 8.489, 25.099], [-3.0, 11.33, 25.138]]}, "structure_relaxed_in_r2scan": {"lattice_angstrom": [[4.319, 8.638, 0.0], [-8.638, 4.319, 0.0], [-4.598, -0.155, 41.863]], "species": ["Mo", "Mo", "Mo", "Mo", "Mo", "Mo", "Mo", "Mo", "Mo", "Mo", "P", "Mo", "Mo", "P", "P", "P", "P", "P", "Mo", "P", "P", "P", "In", "In", "In", "In", "In", "As", "As", "As", "As", "As", "In", "In", "In", "In", "In", "As", "As", "As", "As", "As", "In", "In", "In", "In", "In", "As", "As", "As", "As", "As", "In", "In", "In", "In", "In", "As", "As", "As", "As", "As", "In", "In", "In", "In", "In", "As", "As", "As", "As", "As", "In", "In", "In", "In", "In", "As", "As", "As", "As", "As", "In", "In", "In", "In", "In", "As", "As", "As", "As", "As", "In", "In", "In", "In", "As", "In", "As", "As", "P", "P", "P", "Mo", "Mo", "Mo", "P", "P", "P", "P", "Mo", "Mo", "Mo", "Mo", "Mo", "Mo", "Mo", "Mo", "Mo", "Mo", "Mo", "Mo", "P", "P", "P", "Mo", "Mo", "Mo", "P", "P", "P", "P", "P", "P", "Mo", "Mo", "Mo", "Mo", "Mo", "Mo", "P", "P", "P", "Mo", "Mo", "Mo", "P", "P", "P", "Mo", "Mo", "Mo", "Mo", "Mo", "Mo", "Mo", "Mo", "Mo", "Mo", "Mo", "Mo", "P", "P", "P", "Mo", "Mo", "Mo", "P", "P", "P", "P", "P", "P", "Mo", "Mo", "Mo", "Mo", "Mo", "Mo", "P", "P", "P", "Mo", "Mo", "Mo", "P", "P", "P"], "cartesian_positions_angstrom": [[2.846, 7.293, -16.282], [1.413, 4.415, -16.303], [-0.061, 1.482, -16.276], [-2.994, 12.031, -15.598], [-4.51, 9.053, -15.627], [-5.865, 6.24, -15.571], [1.519, 9.692, -15.135], [0.088, 6.85, -15.157], [-1.334, 3.956, -15.12], [-1.623, 9.386, -14.795], [0.778, 2.901, -14.509], [-2.996, 6.544, -14.64], [-4.384, 3.831, -14.709], [3.593, 8.674, -14.4], [2.153, 5.847, -14.473], [-1.829, 11.42, -13.526], [-3.436, 8.535, -13.454], [-4.868, 5.684, -13.314], [-4.263, 10.784, -13.615], [-1.066, 5.648, -13.381], [0.123, 8.596, -13.401], [-2.683, 2.807, -13.415], [-7.076, 6.497, -11.749], [-1.363, 2.216, -11.321], [2.67, 6.569, -11.414], [-2.801, 10.935, -11.125], [-2.528, 6.442, -11.483], [2.111, 4.315, -10.099], [2.138, 8.7, -9.953], [-6.553, 4.501, -9.877], [-2.22, 8.625, -9.976], [-2.24, 4.332, -9.895], [-4.412, 8.6, -8.449], [4.255, 8.681, -8.331], [-0.031, 8.645, -8.449], [-4.389, 4.293, -8.379], [0.001, 4.429, -8.464], [-0.018, 10.774, -6.871], [-4.331, 6.475, -6.869], [-4.329, 10.774, -6.885], [-0.014, 2.251, -6.879], [0.006, 6.522, -6.869], [2.16, 6.478, -5.344], [-2.16, 2.16, -5.344], [-2.16, 6.478, -5.344], [-2.16, 10.797, -5.344], [-6.478, 6.478, -5.344], [2.16, 8.638, -3.818], [-2.16, 4.319, -3.818], [-2.16, 8.638, -3.818], [-6.478, 4.319, -3.818], [2.16, 4.319, -3.818], [-4.319, 8.638, -2.29], [0.0, 0.0, -2.29], [0.0, 4.319, -2.29], [0.0, 8.638, -2.29], [-4.319, 4.319, -2.29], [-4.319, 10.797, -0.764], [0.0, 2.16, -0.764], [0.0, 6.478, -0.764], [-4.319, 2.16, -0.764], [-4.319, 6.478, -0.764], [-2.16, 6.478, 0.764], [-2.16, 10.797, 0.764], [-6.478, 6.478, 0.764], [2.16, 6.478, 0.764], [-2.16, 2.16, 0.764], [-2.16, 8.638, 2.29], [-6.478, 4.319, 2.29], [2.16, 4.319, 2.29], [2.16, 8.638, 2.29], [-2.16, 4.319, 2.29], [0.0, 4.319, 3.818], [0.0, 8.638, 3.818], [-4.319, 4.319, 3.818], [-4.319, 8.638, 3.818], [4.319, 8.638, 3.818], [0.0, 6.478, 5.344], [-4.319, 2.16, 5.344], [-4.319, 6.478, 5.344], [-4.319, 10.797, 5.344], [0.0, 2.16, 5.344], [-6.478, 6.434, 6.898], [2.155, 6.516, 6.883], [-2.132, 2.121, 6.954], [-2.184, 6.52, 6.838], [-2.154, 10.887, 6.786], [-2.099, 8.733, 8.246], [-6.388, 4.258, 8.449], [-6.38, 8.656, 8.388], [-2.416, 4.406, 8.428], [1.943, 8.589, 8.564], [-4.362, 12.522, 9.663], [-4.175, 8.541, 9.831], [-4.325, 3.507, 10.11], [-0.338, 8.262, 10.162], [-1.434, 5.614, 10.33], [1.001, 4.829, 10.67], [-4.974, 10.596, 11.823], [-7.934, 4.841, 11.976], [-6.365, 7.45, 12.076], [-3.341, 7.918, 12.212], [-1.873, 10.729, 12.692], [-2.478, 5.725, 12.803], [-3.938, 2.803, 12.818], [-1.078, 8.529, 12.851], [1.359, 9.148, 12.956], [-4.764, 5.026, 12.918], [-1.538, 3.353, 12.946], [-0.113, 6.302, 13.072], [1.981, 5.197, 13.513], [0.534, 2.397, 13.617], [3.405, 8.09, 13.617], [-3.669, 9.761, 13.875], [-4.932, 7.117, 13.914], [-6.621, 4.026, 13.952], [-0.76, 4.789, 14.905], [-2.221, 1.916, 14.906], [0.718, 7.681, 14.913], [-0.883, 10.263, 15.052], [-3.723, 4.497, 15.089], [-2.3, 7.378, 15.074], [2.853, 6.563, 15.335], [-0.0, 0.839, 15.349], [1.444, 3.727, 15.35], [-6.471, 5.889, 16.322], [-5.028, 8.763, 16.287], [-3.63, 11.592, 16.317], [-4.087, 6.479, 16.438], [-2.646, 9.348, 16.445], [-5.546, 3.594, 16.421], [-1.517, 3.378, 16.708], [-0.069, 6.261, 16.718], [1.372, 9.138, 16.73], [0.609, 4.122, 17.559], [2.049, 6.992, 17.558], [-0.833, 1.246, 17.563], [-2.178, 5.515, 17.607], [-0.738, 8.396, 17.61], [-3.622, 2.636, 17.607], [-7.199, 6.226, 18.571], [-5.76, 9.11, 18.584], [-4.324, 11.977, 18.578], [-4.729, 6.795, 18.752], [-3.288, 9.667, 18.757], [-6.174, 3.911, 18.747], [-3.878, 4.566, 19.119], [-2.436, 7.444, 19.123], [-0.996, 10.322, 19.119], [-1.29, 3.268, 19.532], [0.158, 6.142, 19.545], [1.593, 9.032, 19.538], [1.584, 3.634, 20.172], [3.023, 6.516, 20.18], [0.142, 0.751, 20.165], [-2.659, 5.753, 20.809], [-1.219, 8.637, 20.811], [-4.106, 2.879, 20.807], [-5.731, 5.493, 21.148], [-4.297, 8.373, 21.151], [-2.852, 11.255, 21.151], [-0.53, 4.682, 21.328], [0.914, 7.574, 21.326], [-1.977, 1.816, 21.323], [0.131, 2.543, 22.406], [1.569, 5.44, 22.434], [3.027, 8.331, 22.427], [-6.089, 7.472, 22.481], [-4.65, 10.349, 22.492], [-7.51, 4.584, 22.482], [-3.49, 4.375, 22.694], [-2.033, 7.246, 22.707], [-0.612, 10.124, 22.699], [-1.367, 5.101, 23.537], [0.089, 7.999, 23.539], [-2.825, 2.238, 23.537], [-4.146, 6.506, 23.542], [-2.709, 9.372, 23.55], [-5.588, 3.616, 23.55], [-0.589, 2.852, 24.651], [0.841, 5.806, 24.716], [2.337, 8.727, 24.682], [-6.726, 7.754, 24.769], [-5.268, 10.678, 24.776], [-8.101, 4.883, 24.792], [-5.812, 5.542, 25.099], [-4.408, 8.436, 25.088], [-2.941, 11.275, 25.117]]}}, {"contact_face": "(10-1)", "contact_strains_percent": [1.7, 0.5], "area_angstrom2": 93.3, "formula": "As38In40Mo53P39", "electron_barrier_eV": -0.19, "hole_barrier_eV": 0.44, "interface_energy_J_per_m2": 1.17, "rough_electron_barriers_at_the_semiconductors_upper_and_lower_faces_from_the_field_in_its_middle_eV": [-0.13, -0.25], "k_mesh": [4, 4, 1], "largest_force_eV_per_angstrom": 0.11, "relaxation_settled": true, "thickest_mixed_layer_angstrom": 0.0, "contact_atoms": 92, "contact_atoms_over_3.6_angstrom_from_the_semiconductors": 68, "structure_from_the_learned_potential": {"lattice_angstrom": [[4.319, 8.638, 0.0], [-8.638, 4.319, 0.0], [-1.981, 4.566, 38.915]], "species": ["Mo", "Mo", "Mo", "Mo", "Mo", "Mo", "Mo", "Mo", "Mo", "Mo", "Mo", "Mo", "P", "P", "P", "Mo", "Mo", "P", "P", "P", "P", "P", "P", "In", "In", "In", "In", "In", "As", "As", "As", "As", "As", "In", "In", "In", "In", "In", "As", "As", "As", "As", "As", "In", "In", "In", "In", "In", "As", "As", "As", "As", "As", "In", "In", "In", "In", "In", "As", "As", "As", "As", "As", "In", "In", "In", "In", "In", "As", "As", "As", "As", "As", "In", "In", "In", "In", "In", "As", "As", "As", "As", "As", "In", "In", "In", "In", "In", "As", "As", "As", "As", "As", "In", "In", "In", "In", "In", "As", "As", "As", "P", "P", "Mo", "P", "Mo", "Mo", "Mo", "Mo", "P", "Mo", "P", "P", "P", "P", "P", "Mo", "Mo", "Mo", "Mo", "Mo", "Mo", "P", "P", "P", "Mo", "Mo", "Mo", "P", "P", "P", "Mo", "Mo", "Mo", "Mo", "Mo", "Mo", "Mo", "Mo", "Mo", "Mo", "Mo", "Mo", "P", "P", "P", "Mo", "Mo", "Mo", "P", "P", "P", "P", "P", "P", "Mo", "Mo", "Mo", "Mo", "Mo", "Mo", "P", "P", "P", "Mo", "Mo", "Mo", "P", "P", "P"], "cartesian_positions_angstrom": [[-4.469, 7.544, -16.39], [-5.93, 4.584, -16.386], [-2.993, 10.474, -16.385], [4.269, 8.583, -15.764], [-5.802, 9.993, -15.732], [1.392, 2.79, -15.722], [-1.658, 7.963, -15.191], [-0.203, 10.78, -15.196], [-3.105, 5.051, -15.176], [-0.06, 5.258, -14.861], [-1.472, 2.435, -14.868], [1.45, 8.26, -14.859], [-5.212, 6.078, -14.57], [-3.75, 9.011, -14.538], [-2.221, 11.806, -14.389], [-7.429, 5.387, -13.723], [-4.488, 11.201, -13.684], [1.716, 6.222, -13.6], [0.374, 3.346, -13.526], [-1.738, 6.212, -13.492], [-3.268, 3.279, -13.474], [-0.284, 9.05, -13.442], [3.172, 9.129, -13.338], [-5.68, 6.474, -11.575], [-2.806, 10.742, -11.467], [-2.229, 2.158, -11.385], [-2.831, 6.47, -11.238], [2.694, 6.444, -11.178], [-6.484, 4.316, -10.113], [-6.426, 8.533, -9.953], [-2.189, 8.67, -9.941], [2.1, 8.636, -9.859], [-2.109, 4.302, -9.877], [-8.584, 4.373, -8.436], [-4.37, 4.259, -8.442], [0.062, 4.316, -8.392], [-0.075, 8.641, -8.361], [-4.315, 8.635, -8.337], [-0.012, 10.792, -6.861], [-4.32, 6.429, -6.889], [-4.316, 10.837, -6.888], [0.015, 2.167, -6.871], [0.0, 6.47, -6.878], [2.16, 6.478, -5.344], [-2.16, 2.16, -5.344], [-2.16, 6.478, -5.344], [-2.16, 10.797, -5.344], [-6.478, 6.478, -5.344], [2.16, 8.638, -3.818], [-2.16, 4.319, -3.818], [-2.16, 8.638, -3.818], [-6.478, 4.319, -3.818], [2.16, 4.319, -3.818], [-4.319, 8.638, -2.29], [0.0, 0.0, -2.29], [0.0, 4.319, -2.29], [0.0, 8.638, -2.29], [-4.319, 4.319, -2.29], [-4.319, 10.797, -0.764], [0.0, 2.16, -0.764], [0.0, 6.478, -0.764], [-4.319, 2.16, -0.764], [-4.319, 6.478, -0.764], [-2.16, 6.478, 0.764], [-2.16, 10.797, 0.764], [-6.478, 6.478, 0.764], [2.16, 6.478, 0.764], [-2.16, 2.16, 0.764], [-2.16, 8.638, 2.29], [-6.478, 4.319, 2.29], [2.16, 4.319, 2.29], [2.16, 8.638, 2.29], [-2.16, 4.319, 2.29], [0.0, 4.319, 3.818], [0.0, 8.638, 3.818], [-4.319, 4.319, 3.818], [-4.319, 8.638, 3.818], [4.319, 8.638, 3.818], [0.0, 6.478, 5.344], [-4.319, 2.16, 5.344], [-4.319, 6.478, 5.344], [-4.319, 10.797, 5.344], [0.0, 2.16, 5.344], [-6.449, 6.496, 6.784], [2.146, 6.468, 6.962], [-2.168, 2.19, 6.834], [-2.161, 6.46, 6.889], [-2.186, 10.768, 6.87], [-6.206, 4.351, 8.294], [-2.587, 8.613, 8.365], [2.591, 8.772, 8.389], [1.982, 4.199, 8.389], [-2.132, 4.274, 8.447], [-8.135, 4.832, 9.953], [-0.1, 3.706, 10.001], [-4.236, 4.065, 9.998], [-4.731, 8.535, 10.186], [-0.861, 8.715, 10.286], [1.789, 9.513, 10.622], [0.7, 6.538, 10.673], [-4.374, 11.057, 10.848], [-4.193, 5.508, 12.135], [-1.227, 11.385, 12.153], [-0.63, 1.896, 12.236], [-2.619, 8.497, 12.238], [2.364, 7.641, 12.353], [0.902, 4.907, 12.447], [-4.706, 7.625, 13.166], [-3.328, 10.629, 13.207], [-7.204, 7.023, 13.349], [-6.165, 4.768, 13.333], [-4.281, 12.921, 13.434], [-2.424, 2.882, 13.439], [-5.724, 9.881, 13.47], [-0.985, 5.777, 13.529], [0.452, 8.651, 13.538], [-3.166, 5.049, 14.274], [-0.29, 10.836, 14.302], [-1.734, 7.947, 14.356], [-0.435, 3.657, 14.731], [2.44, 9.443, 14.755], [1.031, 6.586, 14.779], [-3.931, 7.23, 15.417], [-2.474, 10.132, 15.481], [-5.336, 4.356, 15.462], [-4.957, 9.559, 15.736], [-3.536, 12.442, 15.732], [-6.418, 6.693, 15.715], [1.39, 4.574, 16.086], [2.844, 7.461, 16.099], [-0.05, 1.705, 16.084], [-1.261, 5.896, 16.419], [0.168, 8.795, 16.429], [-2.724, 3.037, 16.416], [-2.671, 8.389, 17.068], [-1.21, 11.296, 17.078], [-4.092, 5.539, 17.058], [1.606, 6.269, 17.76], [3.045, 9.165, 17.756], [0.155, 3.397, 17.753], [-5.46, 8.008, 18.106], [-4.026, 10.894, 18.114], [-6.893, 5.129, 18.095], [-0.528, 7.34, 18.232], [0.91, 10.218, 18.237], [-1.978, 4.462, 18.232], [-2.634, 6.61, 19.282], [-1.195, 9.471, 19.297], [-4.08, 3.709, 19.291], [-3.638, 8.899, 19.419], [-2.198, 11.77, 19.425], [-5.073, 6.013, 19.414], [1.017, 4.763, 19.634], [2.474, 7.644, 19.626], [-0.42, 1.896, 19.633], [0.337, 6.917, 20.445], [1.773, 9.784, 20.447], [-1.124, 4.041, 20.462], [-5.558, 9.85, 20.604], [-4.111, 12.745, 20.603], [-7.002, 6.973, 20.617], [-1.865, 6.254, 21.542], [-0.451, 9.099, 21.567], [-3.334, 3.311, 21.561], [-2.965, 8.56, 21.715], [-1.52, 11.419, 21.705], [-4.358, 5.674, 21.692], [-5.249, 7.899, 22.08], [-3.825, 10.797, 22.091], [-6.662, 5.009, 22.064]]}, "structure_relaxed_in_r2scan": {"lattice_angstrom": [[4.319, 8.638, 0.0], [-8.638, 4.319, 0.0], [-2.009, 4.536, 38.909]], "species": ["Mo", "Mo", "Mo", "Mo", "Mo", "Mo", "Mo", "Mo", "Mo", "Mo", "Mo", "Mo", "P", "P", "P", "Mo", "Mo", "P", "P", "P", "P", "P", "P", "In", "In", "In", "In", "In", "As", "As", "As", "As", "As", "In", "In", "In", "In", "In", "As", "As", "As", "As", "As", "In", "In", "In", "In", "In", "As", "As", "As", "As", "As", "In", "In", "In", "In", "In", "As", "As", "As", "As", "As", "In", "In", "In", "In", "In", "As", "As", "As", "As", "As", "In", "In", "In", "In", "In", "As", "As", "As", "As", "As", "In", "In", "In", "In", "In", "As", "As", "As", "As", "As", "In", "In", "In", "In", "In", "As", "As", "As", "P", "P", "Mo", "P", "Mo", "Mo", "Mo", "Mo", "P", "Mo", "P", "P", "P", "P", "P", "Mo", "Mo", "Mo", "Mo", "Mo", "Mo", "P", "P", "P", "Mo", "Mo", "Mo", "P", "P", "P", "Mo", "Mo", "Mo", "Mo", "Mo", "Mo", "Mo", "Mo", "Mo", "Mo", "Mo", "Mo", "P", "P", "P", "Mo", "Mo", "Mo", "P", "P", "P", "P", "P", "P", "Mo", "Mo", "Mo", "Mo", "Mo", "Mo", "P", "P", "P", "Mo", "Mo", "Mo", "P", "P", "P"], "cartesian_positions_angstrom": [[-4.507, 7.538, -16.379], [-5.936, 4.666, -16.375], [-3.015, 10.522, -16.366], [4.25, 8.628, -15.743], [-5.819, 10.104, -15.729], [1.396, 2.829, -15.725], [-1.691, 8.024, -15.207], [-0.239, 10.858, -15.248], [-3.141, 5.101, -15.2], [-0.065, 5.291, -14.843], [-1.456, 2.486, -14.89], [1.404, 8.325, -14.83], [-5.22, 6.117, -14.541], [-3.787, 9.048, -14.564], [-2.245, 11.885, -14.417], [-7.47, 5.446, -13.717], [-4.498, 11.21, -13.672], [1.67, 6.312, -13.584], [0.342, 3.398, -13.517], [-1.758, 6.254, -13.514], [-3.25, 3.312, -13.502], [-0.393, 9.179, -13.432], [3.167, 9.15, -13.316], [-5.66, 6.412, -11.523], [-2.645, 10.544, -11.634], [-2.378, 2.108, -11.381], [-2.851, 6.426, -11.219], [2.785, 6.442, -11.193], [-6.456, 4.187, -10.161], [-6.425, 8.527, -9.964], [-2.19, 8.606, -9.887], [2.101, 8.605, -9.841], [-2.103, 4.263, -9.884], [-8.549, 4.366, -8.478], [-4.364, 4.246, -8.462], [0.074, 4.312, -8.407], [-0.062, 8.616, -8.342], [-4.333, 8.627, -8.33], [-0.012, 10.786, -6.858], [-4.322, 6.413, -6.884], [-4.317, 10.843, -6.888], [0.019, 2.154, -6.882], [0.002, 6.45, -6.86], [2.16, 6.478, -5.344], [-2.16, 2.16, -5.344], [-2.16, 6.478, -5.344], [-2.16, 10.797, -5.344], [-6.478, 6.478, -5.344], [2.16, 8.638, -3.818], [-2.16, 4.319, -3.818], [-2.16, 8.638, -3.818], [-6.478, 4.319, -3.818], [2.16, 4.319, -3.818], [-4.319, 8.638, -2.29], [0.0, 0.0, -2.29], [0.0, 4.319, -2.29], [0.0, 8.638, -2.29], [-4.319, 4.319, -2.29], [-4.319, 10.797, -0.764], [0.0, 2.16, -0.764], [0.0, 6.478, -0.764], [-4.319, 2.16, -0.764], [-4.319, 6.478, -0.764], [-2.16, 6.478, 0.764], [-2.16, 10.797, 0.764], [-6.478, 6.478, 0.764], [2.16, 6.478, 0.764], [-2.16, 2.16, 0.764], [-2.16, 8.638, 2.29], [-6.478, 4.319, 2.29], [2.16, 4.319, 2.29], [2.16, 8.638, 2.29], [-2.16, 4.319, 2.29], [0.0, 4.319, 3.818], [0.0, 8.638, 3.818], [-4.319, 4.319, 3.818], [-4.319, 8.638, 3.818], [4.319, 8.638, 3.818], [0.0, 6.478, 5.344], [-4.319, 2.16, 5.344], [-4.319, 6.478, 5.344], [-4.319, 10.797, 5.344], [0.0, 2.16, 5.344], [-6.448, 6.482, 6.79], [2.146, 6.467, 6.991], [-2.165, 2.158, 6.856], [-2.159, 6.477, 6.896], [-2.187, 10.766, 6.884], [-6.178, 4.347, 8.291], [-2.626, 8.618, 8.374], [2.667, 8.749, 8.407], [1.963, 4.173, 8.397], [-2.115, 4.274, 8.422], [-8.049, 4.831, 10.016], [-0.125, 3.716, 10.037], [-4.209, 4.036, 9.996], [-4.778, 8.517, 10.239], [-0.873, 8.724, 10.277], [1.774, 9.492, 10.621], [0.679, 6.55, 10.704], [-4.367, 11.061, 10.863], [-4.173, 5.504, 12.117], [-1.217, 11.394, 12.123], [-0.645, 1.897, 12.248], [-2.64, 8.512, 12.237], [2.374, 7.65, 12.41], [0.92, 4.915, 12.448], [-4.755, 7.584, 13.176], [-3.282, 10.686, 13.234], [-7.22, 7.013, 13.358], [-6.153, 4.769, 13.352], [-4.288, 12.944, 13.462], [-2.425, 2.887, 13.452], [-5.706, 9.895, 13.479], [-0.977, 5.789, 13.526], [0.459, 8.653, 13.558], [-3.165, 5.058, 14.295], [-0.29, 10.855, 14.311], [-1.741, 7.948, 14.363], [-0.422, 3.664, 14.734], [2.45, 9.46, 14.78], [1.039, 6.576, 14.808], [-3.922, 7.229, 15.41], [-2.46, 10.137, 15.469], [-5.334, 4.358, 15.466], [-4.936, 9.556, 15.744], [-3.52, 12.443, 15.742], [-6.399, 6.693, 15.712], [1.408, 4.569, 16.115], [2.854, 7.463, 16.131], [-0.036, 1.712, 16.112], [-1.26, 5.909, 16.422], [0.163, 8.808, 16.423], [-2.736, 3.054, 16.415], [-2.656, 8.39, 17.06], [-1.205, 11.294, 17.077], [-4.083, 5.547, 17.055], [1.598, 6.277, 17.796], [3.036, 9.172, 17.793], [0.15, 3.407, 17.79], [-5.388, 7.996, 18.082], [-3.965, 10.844, 18.091], [-6.835, 5.109, 18.076], [-0.532, 7.354, 18.233], [0.905, 10.231, 18.242], [-1.982, 4.477, 18.237], [-2.634, 6.619, 19.309], [-1.198, 9.482, 19.326], [-4.085, 3.717, 19.314], [-3.621, 8.896, 19.426], [-2.186, 11.774, 19.424], [-5.056, 6.016, 19.409], [0.995, 4.782, 19.658], [2.448, 7.66, 19.644], [-0.445, 1.91, 19.658], [0.327, 6.934, 20.471], [1.748, 9.793, 20.474], [-1.138, 4.059, 20.474], [-5.55, 9.858, 20.546], [-4.107, 12.74, 20.528], [-6.989, 6.974, 20.534], [-1.904, 6.264, 21.551], [-0.469, 9.12, 21.579], [-3.379, 3.342, 21.561], [-2.976, 8.574, 21.724], [-1.547, 11.448, 21.726], [-4.398, 5.692, 21.694], [-5.278, 7.924, 22.041], [-3.864, 10.819, 22.075], [-6.717, 5.036, 22.044]]}}], "notes_on_the_results": {"notes": ["at electron barriers under 0.11 eV the Fermi level is inside r²SCAN's own conduction band, whose electrons may hold the barrier up", "the search could add or remove atoms at the chemical potentials given, as if from a reservoir, and the interface energy includes what that gained; had the two crystals been their only source, with pure elements left over, the same cells would give 1.54 J/m², or less if those elements reacted in turn"]}, "run_times": ["structure search with the learned potential PET-MAD, 8 runs (82 to 198 atoms): 599 to 1,127 s each on 16 vCPUs (AMD EPYC, Intel Xeon).", "r²SCAN relaxation in our DFT code, 4 runs (168 to 188 atoms): 594 to 989 s each on 16 vCPUs (Intel Xeon).", "r²SCAN single point in our DFT code (168 atoms): 969 s on 60 vCPUs (Intel Xeon).", "r²SCAN single point in our DFT code, 3 runs (170 to 188 atoms): 209 to 359 s each on 60 vCPUs (AMD EPYC, Intel Xeon)."]}